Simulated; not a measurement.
{"formula": "Sc5Pb3", "space_group": "P6_3/mcm", "property": "relaxed structure and formation energy", "method": {"name": "r²SCAN", "program": "our DFT code", "known_error": "On alloys and other crystals with few anions or none in our tests, it missed measured formation enthalpies by 0.05 eV per atom and volumes by 1.5% on average. Its competing phases and elements may have used one too. Put on one zero, their energies agreed within 0.13 meV per atom in nine of ten, but about one magnetic run in fifty ended in another state."}, "notes": ["A learned potential took the relaxation's first steps, and DFT finished it. No distortion of lower symmetry was looked for, except any that an order of spins or orbitals brings, so the crystal may be unstable against one.", "The values with spin–orbit coupling rest on a further run, with no atom moved and the spins started along c. All the others leave it out. In our tests on six compounds, our DFT code and VASP differed by 0.01 eV per atom on average in the coupling's effect on the formation energy.", "The hull is built from a list of measured and predicted phases of these elements, in the same method. Most of those were relaxed by a learned potential and then loosely by DFT, which in a few left the potential's cell as it was.", "In our tests the cohesive energies of 22 transition metals missed by 0.4 eV per atom on average, and a compound carries its elements' errors in proportion.", "Without spin–orbit coupling, which lowers free atoms of Tl, Pb, Bi and Po, the cohesive energy is too high.", "The states at the Fermi level are averaged over about 0.1 eV.", "A label such as Sc1 counts that element's sites, in the structure's order.", "The formation energy is relative to hcp Sc (ferromagnetic in r²SCAN, unlike the real metal; the moments lower it by about 40 meV per atom) and fcc Pb.", "Our list of phases has no other structure of this formula, so none was compared."], "caution": "Some of these results are doubtful; see the notes after them.", "values": {"formation_energy_eV_per_atom": -0.596, "energy_above_hull_meV_per_atom": 0, "cohesive_energy_eV_per_atom": 4.17, "band_gap_eV": 0.0, "states_at_fermi_level_per_eV_per_atom": 0.57, "unenhanced_sommerfeld_coefficient_mJ_per_K2_per_mol_of_atoms": 1.33, "density_g_per_cm3": 7.24, "volume_Å3_per_atom": 24.25, "magnetic_order": "ferromagnetic", "kind_of_order_is_decided_in_this_method": false, "net_moment_μB_per_formula_unit": 0.48, "formation_energy_with_spin_orbit_eV_per_atom": -0.613, "band_gap_with_spin_orbit_eV": 0.0, "dimensions_of_bonding": 3, "is_polar": false, "nearest_neighbours_Å": {"Sc–Pb": 2.91}, "neighbours": {"Sc1": "6 Pb at 3.04 Å and 8 Sc (2 at 3.09 and 6 at 3.67 Å)", "Sc2": "5 Pb (2 at 2.91, 1 at 3.16 and 2 at 3.37 Å) and 10 Sc (2 at 3.48, 4 at 3.67 and 4 at 3.69 Å)", "Pb": "9 Sc at 2.91 to 3.37 Å and 2 Pb at 3.59 Å"}, "lowest_mixture_of_other_formulas": [{"formula": "Sc2Pb", "space_group": "Pnma", "share_of_atoms": 0.562, "formation_energy_eV_per_atom": -0.483, "structure_is_from": "Alexandria"}, {"formula": "Sc4Pb3", "space_group": "I-43d", "share_of_atoms": 0.438, "formation_energy_eV_per_atom": -0.58, "structure_is_by_analogy": true}], "energy_above_that_mixture_meV_per_atom": -71}, "measured": ["Measured at an unlisted temperature: a = 8.467 Å and c = 6.158 Å (Jeitschko and Parthé, Acta Crystallographica 19, 275, 1965; COD 2310215). The relaxed volume is 1.5% larger. In the measured cell, the relaxed fractional coordinates put every atom within 0.04 Å of its measured place.", "The measured enthalpy of formation is −0.635 ± 0.03 eV per atom, by direct synthesis calorimetry, taken here to be of the form with space group P6_3/mcm (Meschel et al., Journal of Alloys and Compounds, 2015).", "A measured enthalpy of formation is usually for about 298 K, and from the elements in their standard states. It includes zero-point motion and the heat that the compound and its elements take up from 0 K, which a calculated formation energy leaves out.", "Measured: formation enthalpy -490.4 kJ/mol (high-temperature direct synthesis calorimetry).", "Measured: formation enthalpy -490 kJ/mol (give or take 0.03, by direct synthesis calorimetry).", "Measured: volume 23.90 Å³/atom (diffraction)."], "structure": {"cell": {"a": 8.509, "c": 6.188}, "sites": [["Sc", "4d", "1/3", "2/3", 0], ["Sc", "6g", 0.2361, 0, 0.25], ["Pb", "6g", 0.6072, 0, 0.25]], "relaxed_in": "r²SCAN", "before_relaxation": {"source": "a measured one from the Crystallography Open Database", "space_group": "P6_3/mcm", "cell": {"a": 8.467, "c": 6.158}, "sites": [["Sc", "4d", "1/3", "2/3", 0], ["Sc", "6g", 0.24, 0, 0.25], ["Pb", "6g", 0.606, 0, 0.25]]}}, "notes_on_the_results": {"notes": ["The relaxed crystal is itself among the listed phases, one from the Materials Project, and the Materials Project or the COD lists a sample in its space group.", "The magnetic order is undecided, since the lowest states are too close to rank with confidence. DFT often gives a metal weak moments that the real one lacks, so this one's may not be real.", "Its states at the Fermi level have no value with spin–orbit coupling, since the ground state and the further runs with it and without it don't all have the same net moment, which may or may not be the coupling's doing."]}, "run_times": {"relaxation_and_ground_state": ["The learned potential PET-MAD, first guess at the structure, which DFT may not use (16 atoms): 13 s on 4 vCPUs (AMD EPYC).", "Our DFT code, r²SCAN single point, 8 runs (16 atoms): from 7 s (96 k-points, light settings) to 2.0 min (96 k-points, spin-polarised, light settings) on 4 vCPUs, summing to 6.0 min.", "Our DFT code, r²SCAN single point, 3 runs (spin-polarised, light settings): from 43 s (16 atoms, 96 k-points) to 96 s (32 atoms, 48 k-points) on 16 vCPUs, summing to 3.1 min.", "Our DFT code, r²SCAN relaxation (16 atoms, 150 k-points, 5 steps): 7 s on 16 vCPUs (AMD EPYC).", "Our DFT code, r²SCAN single point (16 atoms, 96 k-points, spin-polarised, light settings): 2.0 min on 4 vCPUs (Intel Xeon 6975P-C).", "Our DFT code, r²SCAN single point with band energies (16 atoms, 288 k-points, bands at 78 k-points, spin-polarised): 4 s on one H100 GPU.", "Our DFT code, r²SCAN single point with density of states (16 atoms, 80 k-points, 640-point k-mesh for the density of states, spin-polarised): 19 s on 16 vCPUs (AMD EPYC).", "Our DFT code, r²SCAN+SOC single point with density of states (16 atoms, 80 k-points, 640-point k-mesh for the density of states): 4.1 min on 16 vCPUs (AMD EPYC).", "Together these used 2.6 vCPU-hours and 4 s of an H100."]}}